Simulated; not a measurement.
{"material": "amorphous Sc₀.₆Ga₀.₄O₁.₅ on monolayer WSe₂", "family": "amorphous insulators on monolayer channels", "design": {"channel": "WSe2", "host": "Sc", "guest": "Ga", "share": 0.4, "nitrogen": 0}, "what": "one periodic stack of amorphous Sc₀.₆Ga₀.₄O₁.₅ and monolayer WSe₂, with two interfaces", "formula": "Ga21Sc31W12H8O82Se24", "method": "A stack is periodic, with one perfect trigonal prismatic sheet of 12 formula units between the two faces of a film of the insulator. The film was melted and quenched alone by the learned potential PET-MAD, with every mass set to 25 u, and four hydrogens on each face, which extra anions balance (two H₂O in an oxide). Restraints kept it within 21 Å, the anions apart, and each hydrogen on an anion near its face. That potential, with D3's dispersion, laid the sheet on the film and set the stack's height. Then r²SCAN+rVV10 relaxed its atoms for up to about eight steps at Γ, and r²SCAN at one other k-point lined up the sheet and the film's middle by the potentials at their atoms. The insulator's edges are medians over 6 cells of the glass alone, which PET-MAD quenched and r²SCAN relaxed. They are from PBE0 with 1/ε∞ of exact exchange, in one snapshot of PET-MAD's zero-point and 300 K vibrations. The sheet is cut from the 2H crystal, as r²SCAN+rVV10 relaxes that. Its edges are the free sheet's in HSE06, each moved as spin–orbit coupling moves r²SCAN's. The code is our DFT code, but for the crystal, the spin–orbit shifts and the glass's ε∞, which are VASP's.", "check_against_measurements": {"summary": "This method failed its check, against 20 barriers for holes by photoemission on MoS₂ and WS₂ of one or more layers. A change of insulator was 1.31 eV off (root mean square), where 0.5 was allowed and predicting no change gives 1.28. The values were 1.0 eV off, and the worst, one each of TiO₂ and ZnO, 2.5 eV. Three changes of channel on silica were 0.95 eV off, against 0.57. Six conduction edges by internal photoemission were from 0.4 eV too low to 1.4 eV too high. These figures are from before hydrogen was tethered to the anions in the melt. The channel's gap, which the barrier for electrons subtracts, is unchecked, as are the density, the permittivity and the bonds.", "properties": {}}, "caveats": ["The barriers rest on the dipoles of the film's faces, which the potential and the assumed amount of hydrogen set, and the standard errors leave that out. The potential feels no long-range field, and nothing keeps a film unpolarised. So a stack's barriers are for the film's middle, between faces whose own can differ by 2 eV. An insulator that is grown on a sheet may meet it quite differently, and its screening of the sheet's gap isn't included.", "A stack has a gap if r²SCAN gives it over 0.3 eV at its one k-point. The others are averaged in, and the mean is unsound if they are the majority.", "By our own rule, a cell is partly crystallised if its cations' strongest Bragg peak is over half a perfect crystal's. Glassy ones have 0.15 to 0.4 of it, and some lie between.", "The hybrid's gaps of these glasses can miss those of real films by about 2 eV either way. Silica's is 9.9 eV against a measured 8.9 (Afanas'ev and Stesmans, 2000).", "The quick quench leaves defects in some films, such as molecules of water, or silicon with under four anions."], "this_stack": {"electron_barrier_ev": 1.121, "hole_barrier_ev": 2.544, "r2scan_gap_at_one_k_point_ev": 2.26}, "mean_of_all_stacks": {"electron_barrier_ev": 1.123, "hole_barrier_ev": 2.538, "percent_with_a_gap": 100.0}, "partly_crystallised": false, "strongest_bragg_peak_of_the_cations": 0.234, "closest_pair_across_without_hydrogen": {"atoms": "Se–O", "angstrom": 2.76}, "hydrogens_on_no_anion": 0, "oxygens_with_two_or_more_hydrogens": 0, "quench_ps": 14.1, "structure_from_learned_potential": {"lattice_angstrom": [[11.424, 0.0, 0.0], [-5.712, 9.894, 0.0], [0.0, 0.0, 24.146]], "sites_fractional": [["W", 0.1687, 0.6612, 0.0635], ["Se", 0.8391, 0.331, 0.9928], ["Se", 0.8373, 0.33, 0.1311], ["W", 0.3383, 0.9972, 0.063], ["Se", 0.005, 0.6632, 0.9934], ["Se", 0.0032, 0.6636, 0.1318], ["W", 0.1717, 0.1636, 0.0624], ["Se", 0.8386, 0.8303, 0.9928], ["Se", 0.8383, 0.8309, 0.1309], ["W", 0.3373, 0.4964, 0.0625], ["Se", 0.0059, 0.1645, 0.9931], ["Se", 0.0044, 0.1629, 0.1311], ["W", 0.5059, 0.8304, 0.0626], ["Se", 0.1705, 0.4963, 0.994], ["Se", 0.1705, 0.4952, 0.132], ["W", 0.506, 0.3308, 0.0624], ["Se", 0.1724, 0.9968, 0.9936], ["Se", 0.1711, 0.9968, 0.1311], ["W", 0.6727, 0.6637, 0.0619], ["Se", 0.3392, 0.3309, 0.994], ["Se", 0.3384, 0.3304, 0.1309], ["W", 0.8378, 0.9967, 0.0617], ["Se", 0.5047, 0.6634, 0.9934], ["Se", 0.5052, 0.6627, 0.1301], ["W", 0.6725, 0.1636, 0.0615], ["Se", 0.3357, 0.827, 0.996], ["Se", 0.3383, 0.8299, 0.1318], ["W", 0.8385, 0.4971, 0.0622], ["Se", 0.5046, 0.1634, 0.9936], ["Se", 0.5068, 0.1641, 0.1304], ["W", 0.0042, 0.8297, 0.0622], ["Se", 0.6721, 0.4965, 0.993], ["Se", 0.6719, 0.4973, 0.1312], ["W", 0.004, 0.3299, 0.0625], ["Se", 0.6708, 0.9959, 0.9927], ["Se", 0.6721, 0.9974, 0.1308], ["O", 0.3809, 0.8238, 0.4515], ["Sc", 0.7186, 0.8049, 0.7543], ["Sc", 0.8401, 0.2074, 0.373], ["Sc", 0.5613, 0.4465, 0.7159], ["O", 0.0859, 0.5488, 0.5689], ["O", 0.6936, 0.9081, 0.4642], ["O", 0.4869, 0.3309, 0.6401], ["Ga", 0.8543, 0.1398, 0.6766], ["O", 0.343, 0.5858, 0.6253], ["O", 0.7598, 0.7574, 0.3193], ["Sc", 0.4188, 0.6213, 0.7116], ["O", 0.9647, 0.4773, 0.6693], ["O", 0.7455, 0.1683, 0.4467], ["Ga", 0.2648, 0.2024, 0.7983], ["O", 0.5091, 0.7228, 0.3691], ["Ga", 0.6383, 0.4652, 0.5887], ["Ga", 0.2262, 0.8517, 0.3256], ["Ga", 0.852, 0.6627, 0.6652], ["O", 0.5062, 0.714, 0.2617], ["O", 0.1789, 0.3129, 0.7879], ["Sc", 0.4439, 0.9052, 0.7034], ["O", 0.2565, 0.7611, 0.6629], ["Sc", 0.8276, 0.0952, 0.5072], ["Ga", 0.0955, 0.638, 0.7], ["Sc", 0.6846, 0.4008, 0.3488], ["O", 0.3375, 0.4009, 0.6893], ["O", 0.8299, 0.0312, 0.6145], ["O", 0.8337, 0.2233, 0.7418], ["Sc", 0.5532, 0.1844, 0.6296], ["O", 0.1748, 0.5168, 0.8609], ["O", 0.6953, 0.9245, 0.8137], ["O", 0.8196, 0.802, 0.6786], ["O", 0.36, 0.1753, 0.229], ["O", 0.1041, 0.0177, 0.6337], ["O", 0.5634, 0.6098, 0.7558], ["Sc", 0.4809, 0.4539, 0.4562], ["O", 0.9231, 0.6777, 0.4804], ["Sc", 0.0639, 0.542, 0.3704], ["O", 0.9088, 0.3982, 0.4076], ["O", 0.9005, 0.8079, 0.7793], ["O", 0.5355, 0.0325, 0.768], ["O", 0.0435, 0.2588, 0.6623], ["O", 0.1937, 0.0003, 0.4885], ["O", 0.7865, 0.7872, 0.5525], ["O", 0.8647, 0.0426, 0.357], ["Sc", 0.5118, 0.5722, 0.3187], ["Sc", 0.4568, 0.8209, 0.3149], ["O", 0.5487, 0.5106, 0.5379], ["O", 0.2505, 0.2602, 0.5811], ["O", 0.1986, 0.5334, 0.7283], ["Sc", 0.0409, 0.1469, 0.5914], ["O", 0.5375, 0.0001, 0.6367], ["O", 0.3344, 0.4033, 0.2835], ["Sc", 0.5128, 0.9026, 0.8252], ["Ga", 0.903, 0.6499, 0.7891], ["O", 0.8654, 0.4143, 0.5218], ["Ga", 0.8044, 0.3542, 0.7063], ["O", 0.3146, 0.8253, 0.5579], ["O", 0.4402, 0.9686, 0.8818], ["Sc", 0.21, 0.8165, 0.4757], ["O", 0.5959, 0.4594, 0.2934], ["O", 0.03, 0.3545, 0.3186], ["Ga", 0.0007, 0.0769, 0.4093], ["O", 0.8667, 0.5942, 0.3645], ["O", 0.038, 0.7693, 0.6792], ["O", 0.6674, 0.6562, 0.432], ["O", 0.442, 0.2999, 0.7704], ["O", 0.6136, 0.3022, 0.56], ["Sc", 0.7202, 0.8567, 0.3873], ["O", 0.3996, 0.9675, 0.2989], ["O", 0.9231, 0.1932, 0.8541], ["O", 0.3753, 0.2577, 0.4739], ["O", 0.7013, 0.2447, 0.3276], ["O", 0.3761, 0.7492, 0.7768], ["O", 0.2173, 0.2126, 0.8728], ["O", 0.7815, 0.2492, 0.6368], ["O", 0.3181, 0.0633, 0.8116], ["O", 0.6516, 0.4104, 0.4338], ["O", 0.2543, 0.7022, 0.3362], ["Ga", 0.9538, 0.6025, 0.544], ["O", 0.413, 0.5839, 0.4839], ["Sc", 0.6685, 0.2714, 0.4873], ["O", 0.9804, 0.0498, 0.5189], ["O", 0.9759, 0.2718, 0.5493], ["O", 0.4466, 0.2223, 0.3452], ["O", 0.3504, 0.0829, 0.5903], ["O", 0.1705, 0.1618, 0.3783], ["Sc", 0.0087, 0.9424, 0.7146], ["Sc", 0.3041, 0.1088, 0.4142], ["O", 0.5708, 0.813, 0.6956], ["O", 0.5559, 0.7983, 0.568], ["Sc", 0.9655, 0.8706, 0.51], ["O", 0.074, 0.8165, 0.2897], ["Sc", 0.5616, 0.9833, 0.4448], ["Sc", 0.1101, 0.3216, 0.8623], ["Ga", 0.4659, 0.1488, 0.7581], ["Sc", 0.3381, 0.6381, 0.4249], ["O", 0.0718, 0.7912, 0.5569], ["Ga", 0.421, 0.302, 0.2822], ["Ga", 0.2946, 0.1524, 0.5346], ["O", 0.1753, 0.1123, 0.734], ["Sc", 0.0216, 0.4016, 0.4739], ["O", 0.1285, 0.6211, 0.4513], ["O", 0.6002, 0.579, 0.6428], ["Ga", 0.2023, 0.6096, 0.7996], ["O", 0.7914, 0.5413, 0.7262], ["Ga", 0.256, 0.664, 0.5961], ["O", 0.927, 0.89, 0.4195], ["Sc", 0.6157, 0.7212, 0.5074], ["O", 0.0684, 0.6509, 0.7755], ["O", 0.1712, 0.4582, 0.4047], ["O", 0.8391, 0.5593, 0.8529], ["Sc", 0.1958, 0.8952, 0.6184], ["Sc", 0.2906, 0.1784, 0.6631], ["Ga", 0.1649, 0.3565, 0.7166], ["Sc", 0.2125, 0.3472, 0.3514], ["O", 0.4855, 0.1046, 0.4245], ["Ga", 0.5019, 0.9228, 0.5684], ["Ga", 0.8362, 0.0996, 0.7945], ["Ga", 0.5263, 0.1057, 0.346], ["Ga", 0.786, 0.5919, 0.4342], ["O", 0.3726, 0.0581, 0.6919], ["Ga", 0.9331, 0.3769, 0.5961], ["O", 0.8766, 0.0223, 0.7323], ["O", 0.1866, 0.8939, 0.3945], ["Sc", 0.9546, 0.7942, 0.3488], ["O", 0.6108, 0.0667, 0.5255], ["O", 0.621, 0.2821, 0.711], ["O", 0.6021, 0.9817, 0.3601], ["Sc", 0.703, 0.8255, 0.6221], ["Sc", 0.4028, 0.458, 0.6043], ["O", 0.8236, 0.5643, 0.6011], ["O", 0.978, 0.2109, 0.4417], ["O", 0.4013, 0.4586, 0.3837], ["H", 0.013, 0.3414, 0.2793], ["H", 0.49, 0.6938, 0.2225], ["H", 0.7652, 0.7972, 0.2835], ["H", 0.3606, 0.0969, 0.2438], ["H", 0.3478, 0.0386, 0.8454], ["H", 0.7743, 0.579, 0.8694], ["H", 0.2186, 0.149, 0.8984], ["H", 0.4028, 0.936, 0.9179]]}, "structure_after_r2scan": {"lattice_angstrom": [[11.424, 0.0, 0.0], [-5.712, 9.894, 0.0], [0.0, 0.0, 24.146]], "sites_fractional": [["W", 0.2258, 0.66, 0.0677], ["Se", 0.8944, 0.3288, 0.9979], ["Se", 0.8938, 0.3281, 0.1364], ["W", 0.3945, 0.9958, 0.0679], ["Se", 0.0608, 0.6617, 0.998], ["Se", 0.0603, 0.6617, 0.1369], ["W", 0.2278, 0.162, 0.0673], ["Se", 0.8947, 0.8284, 0.9979], ["Se", 0.894, 0.8281, 0.1364], ["W", 0.3934, 0.4954, 0.0661], ["Se", 0.0604, 0.1618, 0.9982], ["Se", 0.0608, 0.1614, 0.1365], ["W", 0.5622, 0.829, 0.0675], ["Se", 0.226, 0.4946, 0.9975], ["Se", 0.2278, 0.4944, 0.1366], ["W", 0.5609, 0.3282, 0.0672], ["Se", 0.2276, 0.995, 0.9984], ["Se", 0.2272, 0.9955, 0.1368], ["W", 0.7282, 0.6613, 0.0668], ["Se", 0.3944, 0.3281, 0.9976], ["Se", 0.3942, 0.331, 0.1353], ["W", 0.8935, 0.9947, 0.0671], ["Se", 0.5619, 0.6627, 0.9976], ["Se", 0.5612, 0.6606, 0.1353], ["W", 0.7275, 0.1613, 0.0669], ["Se", 0.3935, 0.8264, 0.9999], ["Se", 0.3941, 0.8281, 0.1368], ["W", 0.8943, 0.4953, 0.0672], ["Se", 0.5605, 0.1615, 0.9979], ["Se", 0.5623, 0.1624, 0.1364], ["W", 0.0611, 0.8282, 0.0674], ["Se", 0.7278, 0.4945, 0.9978], ["Se", 0.7273, 0.4947, 0.1365], ["W", 0.0609, 0.3285, 0.0673], ["Se", 0.7273, 0.9949, 0.9976], ["Se", 0.7279, 0.9955, 0.1367], ["O", 0.3593, 0.7983, 0.4537], ["Sc", 0.7027, 0.8038, 0.7544], ["Sc", 0.829, 0.1884, 0.3637], ["Sc", 0.5595, 0.4603, 0.7105], ["O", 0.0636, 0.5496, 0.568], ["O", 0.674, 0.8983, 0.4638], ["O", 0.4993, 0.353, 0.6351], ["Ga", 0.844, 0.1467, 0.6714], ["O", 0.3157, 0.5833, 0.6189], ["O", 0.7222, 0.7477, 0.3163], ["Sc", 0.417, 0.6204, 0.699], ["O", 0.9608, 0.4838, 0.6707], ["O", 0.7648, 0.1814, 0.4501], ["Ga", 0.2527, 0.2122, 0.7933], ["O", 0.4691, 0.7046, 0.3699], ["Ga", 0.6375, 0.4433, 0.5795], ["Ga", 0.2143, 0.8738, 0.3223], ["Ga", 0.8458, 0.6662, 0.6603], ["O", 0.4602, 0.6777, 0.2649], ["O", 0.1508, 0.3052, 0.7784], ["Sc", 0.4307, 0.9113, 0.7063], ["O", 0.2448, 0.7706, 0.6609], ["Sc", 0.7847, 0.0684, 0.5201], ["Ga", 0.0873, 0.6471, 0.6987], ["Sc", 0.7211, 0.4131, 0.3494], ["O", 0.3126, 0.3917, 0.6783], ["O", 0.8119, 0.0401, 0.6073], ["O", 0.828, 0.229, 0.7375], ["Sc", 0.5436, 0.1843, 0.6329], ["O", 0.1611, 0.5187, 0.8556], ["O", 0.681, 0.9246, 0.8118], ["O", 0.7999, 0.7955, 0.6753], ["O", 0.4088, 0.198, 0.2281], ["O", 0.0894, 0.0284, 0.6294], ["O", 0.5498, 0.6099, 0.7542], ["Sc", 0.4789, 0.4476, 0.4573], ["O", 0.8383, 0.6604, 0.4954], ["Sc", 0.0507, 0.5928, 0.3809], ["O", 0.8885, 0.4053, 0.3866], ["O", 0.8882, 0.8148, 0.7763], ["O", 0.534, 0.0438, 0.7696], ["O", 0.0299, 0.2621, 0.6544], ["O", 0.1889, 0.0052, 0.4938], ["O", 0.7774, 0.8131, 0.5565], ["O", 0.8505, 0.0135, 0.3629], ["Sc", 0.4776, 0.5475, 0.3262], ["Sc", 0.4147, 0.7959, 0.3136], ["O", 0.5629, 0.5152, 0.5359], ["O", 0.245, 0.2685, 0.5724], ["O", 0.2005, 0.547, 0.7256], ["Sc", 0.0407, 0.162, 0.5836], ["O", 0.5291, 0.0014, 0.6364], ["O", 0.311, 0.3775, 0.2962], ["Sc", 0.5014, 0.912, 0.8276], ["Ga", 0.8945, 0.659, 0.7864], ["O", 0.8413, 0.4098, 0.5165], ["Ga", 0.8007, 0.3634, 0.7049], ["O", 0.2975, 0.8321, 0.558], ["O", 0.3989, 0.9493, 0.8819], ["Sc", 0.2051, 0.8292, 0.4781], ["O", 0.5781, 0.4442, 0.3114], ["O", 0.003, 0.2887, 0.3123], ["Ga", 0.9804, 0.0635, 0.423], ["O", 0.8756, 0.6313, 0.3643], ["O", 0.0281, 0.7793, 0.6761], ["O", 0.6325, 0.6492, 0.4262], ["O", 0.4146, 0.3006, 0.752], ["O", 0.592, 0.2742, 0.5557], ["Sc", 0.6788, 0.8428, 0.3844], ["O", 0.3919, 0.9604, 0.2961], ["O", 0.9053, 0.1925, 0.8495], ["O", 0.3982, 0.254, 0.4756], ["O", 0.6822, 0.2294, 0.3271], ["O", 0.3622, 0.7726, 0.7777], ["O", 0.2173, 0.2395, 0.8674], ["O", 0.7711, 0.2593, 0.634], ["O", 0.3528, 0.1208, 0.8206], ["O", 0.6541, 0.4194, 0.4278], ["O", 0.2111, 0.7055, 0.3278], ["Ga", 0.9449, 0.602, 0.5299], ["O", 0.3982, 0.5615, 0.4998], ["Sc", 0.642, 0.2576, 0.4796], ["O", 0.9623, 0.0556, 0.5052], ["O", 0.9536, 0.2665, 0.5424], ["O", 0.395, 0.1755, 0.3446], ["O", 0.3398, 0.0908, 0.5965], ["O", 0.1501, 0.145, 0.3889], ["Sc", 0.9899, 0.9461, 0.7094], ["Sc", 0.2905, 0.1035, 0.4159], ["O", 0.5582, 0.8211, 0.6965], ["O", 0.5411, 0.7989, 0.5659], ["Sc", 0.9457, 0.865, 0.5123], ["O", 0.0707, 0.8717, 0.2921], ["Sc", 0.5369, 0.9631, 0.4436], ["Sc", 0.093, 0.3249, 0.8543], ["Ga", 0.4697, 0.1656, 0.7594], ["Sc", 0.333, 0.6111, 0.4336], ["O", 0.0531, 0.7889, 0.5538], ["Ga", 0.4091, 0.29, 0.2889], ["Ga", 0.3007, 0.1596, 0.5358], ["O", 0.1628, 0.0978, 0.7341], ["Sc", 0.9645, 0.3671, 0.462], ["O", 0.0578, 0.6403, 0.4615], ["O", 0.5526, 0.6016, 0.6441], ["Ga", 0.1976, 0.6221, 0.797], ["O", 0.7822, 0.5517, 0.7232], ["Ga", 0.2311, 0.6662, 0.5949], ["O", 0.9172, 0.8693, 0.4244], ["Sc", 0.6127, 0.7189, 0.51], ["O", 0.0602, 0.6611, 0.7733], ["O", 0.1444, 0.4894, 0.4099], ["O", 0.8313, 0.5649, 0.8494], ["Sc", 0.1769, 0.9002, 0.6152], ["Sc", 0.2886, 0.1921, 0.6666], ["Ga", 0.1514, 0.3678, 0.7085], ["Sc", 0.1678, 0.3272, 0.3643], ["O", 0.4913, 0.1052, 0.4243], ["Ga", 0.4823, 0.9193, 0.5696], ["Ga", 0.8189, 0.0996, 0.7898], ["Ga", 0.5097, 0.0985, 0.3444], ["Ga", 0.7738, 0.6131, 0.4279], ["O", 0.3756, 0.0697, 0.6945], ["Ga", 0.9153, 0.3792, 0.5889], ["O", 0.856, 0.0212, 0.7256], ["O", 0.2033, 0.8997, 0.3981], ["Sc", 0.9274, 0.8302, 0.3419], ["O", 0.59, 0.052, 0.5213], ["O", 0.6185, 0.2929, 0.7128], ["O", 0.5856, 0.9625, 0.3606], ["Sc", 0.6787, 0.8287, 0.6257], ["Sc", 0.3959, 0.4753, 0.5915], ["O", 0.8112, 0.5554, 0.601], ["O", 0.998, 0.2375, 0.4189], ["O", 0.3605, 0.4513, 0.3975], ["H", 0.0089, 0.2817, 0.2729], ["H", 0.4355, 0.6486, 0.2272], ["H", 0.71, 0.7725, 0.2794], ["H", 0.3943, 0.1111, 0.2407], ["H", 0.346, 0.0512, 0.8463], ["H", 0.7606, 0.5756, 0.866], ["H", 0.263, 0.2157, 0.8947], ["H", 0.3723, 0.935, 0.9199]]}, "definitions": "The barrier for holes is the channel's valence edge less the insulator's, and that for electrons is the insulator's conduction edge less the channel's. By our own rule, the glass's valence edge passes over one filled level for every 20 anions, which in oxides usually puts it 0.2 to 0.7 eV under the highest, and with nitrogen can put it further. Its conduction edge passes over up to as many empty levels that are spread over fewer than ten atoms.", "run_times": ["r²SCAN and HSE06 on the channel in our DFT code, 2 runs (3 to 12 atoms): 24 to 45 s each on 16 vCPUs (AMD EPYC, Intel Xeon).", "melt, quench and vibrations of the glass with PET-MAD, 6 runs (115 atoms): 1,354 to 2,599 s each on 4 vCPUs (AMD EPYC, Intel Xeon).", "r²SCAN relaxation of the glass in our DFT code, 6 runs (115 atoms): 100 to 635 s each on 16 vCPUs (AMD EPYC, Intel Xeon).", "levels of the glass in our DFT code, once with HSE06 and twice with dielectric-dependent PBE0, 6 runs (115 atoms): 388 to 642 s each on 16 vCPUs (AMD EPYC).", "melt and quench of the film with PET-MAD, 16 runs (142 atoms): 1,538 to 1,865 s each on 4 vCPUs (AMD EPYC, Intel Xeon).", "relaxation of the sheet on the film with PET-MAD and D3, 16 runs (178 atoms): 248 to 851 s each on 4 vCPUs (AMD EPYC, Intel Xeon).", "r²SCAN+rVV10 relaxation of the stack in our DFT code, 16 runs (178 atoms): 82 to 169 s each on 16 vCPUs (AMD EPYC, Intel Xeon)."]}